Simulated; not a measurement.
{"film": "amorphous InGaZnO₄ of low density (4.75 g/cm³)", "defect": "one added O", "series": "Added O atoms in amorphous InGaZnO₄ of low density (4.75 g/cm³), from site to site", "method": "Plane-wave PAW DFT in our DFT code, at the one k-point (¼, ¼, ¼) and at the film's own fixed lattice. r²SCAN found the structures, with the middle of a smooth cutoff at 330 eV in the searches and then at 540 eV. HSE06, DD-PBE0 and HISS are single points at those structures, at 510 eV. DD-PBE0 has 1/ε∞ = 0.337 of exact exchange, by the film's calculated ε∞, and HISS is a double range-separated hybrid. An even number of electrons was relaxed without spin, and then tested for a lower magnetic state in r²SCAN, but in the hybrids only at a peroxide's saddles with a narrow gap. \"HSE06, relaxed\" is no single point, but has each structure converged again in HSE06. At each charge DFT relaxed starting structures about the site. Where a first round of those gave a form of the wanted sort, with an even number of electrons, a learned potential proposed more. The lowest form of that sort was taken, which needn't be the lowest in the cell. Where hops were searched, it then settled, step by step, into any lower minimum that it reaches with its charge kept, either over less than 0.2 eV or, if that minimum is no hop away, by a way no higher than its lowest hop. The film wasn't annealed about it. At −2 the added O is an oxide ion like the rest, and is taken to be the one that is left over when all O are matched to the perfect film's sites by the least movement. At 0 two O are bonded, as a peroxide. The first starts lay within about 3.5 Å of the chosen O, and were followed wherever they relaxed to. The charge −1, which has one hole within 4.2 Å of the added O, was searched from their forms. A single hole counts as trapped if two atoms have at least 0.45 of its spin in r²SCAN, by Hirshfeld's moments. r²SCAN tends to spread a hole, and to distort the film too little about it. It may find none where a hybrid would, and the hybrids' single points may bind one too weakly. That, or a missed form, would make the correlation energy U too low. So a hole was also relaxed in HSE06 directly, with the metals pushed back from one O near the defect, and the spin set there. It began from r²SCAN's lowest minimum, or from the form with no hole, and r²SCAN's starts may include its result. In \"HSE06, relaxed\", levels and comparisons between sites take the lower of the two forms, unless that hole went over 4.2 Å away. Where it's over 0.1 eV the lower, those comparisons leave out the other methods' values that involve this charge, as a film's means always do. They leave out those values in every method where HSE06's hole didn't stay at the defect, and r²SCAN's lies over 0.2 eV above one that spread or went elsewhere. A formation energy has the Fermi level at the same method's conduction edge, counts O from ½O₂ at rest, and has Kumagai and Oba's correction for a charge's images. A level (q/q′) is the Fermi level at which those charges' lowest forms tie. Unless they say otherwise, levels are counted from the same method's conduction edge in the perfect cell, with its atoms at rest, so a positive one is in the band. The valence edge is that cell's highest filled level, and a level under it means that the holes would rather be in the band. Two charges' forms may lie at different places, and what is calculated from both then includes the energy of that move. The edges are from a 2×2×2 mesh through Γ. Electrons that spread over more than a quarter of the atoms are the band's, and give no value. Atoms' charges and spins, lengths and harmonic wavenumbers are r²SCAN's, the last with all but the defect's own atoms held. A free energy adds the ideal gases, those atoms' modes and an O₂'s spin states, less the chosen O's three modes for each O of the film that those atoms include or replace, and no other change in the film's vibrations or edges. To see whether the glass itself had relaxed, each of r²SCAN's forms was undone and relaxed, which can miss a gain. A form one hop away wasn't, and may include one. It's the end of a hop that was recorded, and others may end lower. In, Ga and Zn count as bonded to O, F or N within 2.65, 2.35 and 2.5 Å, and to Cl within 0.35 more. Two anions are bonded within 2.1 Å, or 2.3 with Cl. A metal's count of O leaves out an added O₂. Its bond to O is broken or made if it passes that length by 0.15 Å on both sides. Coordinates are in Å from the middle of the defect's anions, or from the O that has most of a lone hole, as are a form's distances to the chosen site and to other forms. The film's change leaves out any atom that is added or taken out, with its bonds.", "film's_making": "The film is modelled by 8 cubic, periodic and stoichiometric cells of 168 atoms, with no surface and no hydrogen of their own. A learned potential cooled each from a melt, at 10 K/ps from 1,900 to 700 K, in a swollen box that it then released, which left it less dense, with wider voids. r²SCAN relaxed the cells to zero pressure, though a cube keeps a shear stress of about 1 GPa, and aged them: it put a vacancy (neutral, and +2) or a proton at each O, or a hydride beside each metal atom, relaxed, undid that and relaxed again, and kept any form that was over 0.04 eV lower with no O–O or metal–metal bond. A wider search can still find lower ones. A sputtered or ALD film isn't made so, and its structure may differ.", "known_errors": "At 30 sites of ten such defects in three compositions, r²SCAN's search was repeated with up to twice the starts and other random shakes. Of their 55 forms, 51 kept their energy within 0.05 eV. The other four differed by 0.3 to 0.5 eV (20 to 35% of r²SCAN's mean gap), two each way, so a search can miss a lower form. In cells four times as large, relaxed again in r²SCAN at the lower cutoff and with no new search, 55 formation energies moved by 0.13 eV, and 39 levels by 0.12 (root mean squares; both about 9% of that gap). Those of charged added O, of two holes and of two trapped electrons moved by up to 0.5. At the same structures, 16 r²SCAN levels differed in VASP by 0.04 eV, and 47 formation energies by 0.08 (root mean squares; 3 and 6% of that gap). From each method's conduction edge, 27 two-electron levels of added O, and of N, F or Cl in an O's place, lay on average 0.60 eV higher in r²SCAN than in the RPA with G₀W₀'s edge, and 0.42 higher in HSE06 (20 and 14% of G₀W₀'s gap). DD-PBE0's and HISS's differed from the RPA's by 2 and 4% of it (root mean squares).", "lab_check": "No energy or level of this defect in an amorphous film was compared with a measurement, so those and their trends with composition are unchecked. We found no sound measured energy of a peroxide of In, Ga or Zn. In crystals, the enthalpies of making Li₂O₂, SrO₂ and BaO₂ from their metals' oxides and O₂ were compared with measured ones, at 298 K and with r²SCAN's harmonic modes. HSE06's were too high by 0.29 eV for each added O (a root mean square; 49% of their size), which misses our bar of 0.2 eV, DD-PBE0's by 49%, HISS's by 41% and r²SCAN's by 27%. HSE06's changes between metals were off by 17% of the measured changes, within our bar of 50%. HSE06's gap of amorphous InGaZnO₄ is 21% under measured ones, and DD-PBE0's and HISS's are 8 to 9% over.", "cell": {"atoms": "In24 Ga24 Zn24 O96", "side_Å": 13.91, "film's_density_g/cm³": 4.75}, "site": "cell 2, site 127, an O that was chosen at random, apart from its cell's others", "cell's_gap_eV": {"r²SCAN": 1.58, "HSE06": 2.71, "DD-PBE0": 4.26, "HISS": 3.59, "HSE06, relaxed": 2.72}, "calculated_static_permittivity_in_the_correction": 8.0, "charges": [{"charge": "0", "starting_structures": "42", "it_is": "a peroxide ion", "bonds": ["O–O at 1.488 Å"], "its_anions": [{"atom": "O", "its_metals_(and_how_many_O_each_has)": "Ga at 1.94 Å (4 O), Zn at 2.21 Å (4 O)", "Bader_charge_e": -0.74}, {"atom": "O", "its_metals_(and_how_many_O_each_has)": "Ga at 2.05 Å (5 O), In at 2.21 Å (5 O)", "Bader_charge_e": -0.71}], "from_the_chosen_site_Å": 0.38, "film's_change": {"furthest_move": "O by 0.79 Å", "move_over_0.5_Å": "1 O, 1 Ga and 1 Zn", "bonds_broken": "1 In–O, 1 Ga–O and 1 Zn–O", "bonds_made": "1 Ga–O"}, "atoms_within_3.5_Å_xyz": "O 0.37 -0.37 0.53; O -0.37 0.37 -0.53; Ga 1.78 -1.08 -0.59; Ga -0.18 2.38 -0.15; Zn -0.30 0.60 2.40; In -1.24 -1.22 -1.79; O 0.69 -2.15 -1.59; O -0.90 2.15 1.50; O 2.36 0.16 -1.82; Zn -1.46 -2.15 1.47; O -2.31 -2.10 -0.24; O 1.76 2.64 0.22; O 0.05 2.50 -2.03; O -1.22 -1.00 2.96; Zn 2.34 2.01 -1.49; O 1.58 0.96 2.93", "its_own_atoms'_wavenumbers_cm⁻¹": [870, 511, 456, 254, 223, 215], "formation_energy_eV": {"r²SCAN": 0.64, "HSE06": 0.81, "DD-PBE0": 0.79, "HISS": 0.74, "HSE06, relaxed": 0.8}, "to_add_for_a_free_energy_eV": {"against": "0.2 bar of O₂"}}, {"charge": "−1", "starting_structures": "9, of which 7 spread the hole over many atoms", "its_anions": [{"atom": "O", "its_metals_(and_how_many_O_each_has)": "Zn at 1.94 Å (4 O), Zn at 2.07 Å (4 O)", "Bader_charge_e": -0.8, "spin": 0.81}], "atoms_with_at_least_0.1_of_the_hole's_spin": [{"atom": "O", "its_metals_(and_how_many_O_each_has)": "Zn at 1.94 Å (4 O), Zn at 2.07 Å (4 O)", "Bader_charge_e": -0.8, "spin": 0.81, "is_the_defect's_own_atom": true}], "from_the_chosen_site_Å": 4.69, "film's_change": {"furthest_move": "O by 0.93 Å", "move_over_0.5_Å": "2 O, 1 Ga and 2 Zn", "bonds_broken": "1 Ga–O and 1 Zn–O", "bonds_made": "1 Ga–O"}, "atoms_within_3.5_Å_xyz": "O 0.00 0.00 0.00; Zn -1.22 0.71 -1.34; Zn -1.32 0.74 1.42; In 0.95 -1.19 2.30; O -0.97 -0.57 2.69; O -2.61 1.33 0.13; O -0.40 2.47 1.80; O -2.24 -0.81 -2.02; O 2.01 0.54 2.41; Ga 1.45 2.21 2.01; O -1.83 -2.72 0.62", "formation_energy_eV": {"r²SCAN": -0.43, "HSE06": -0.39, "DD-PBE0": -1.11, "HISS": -0.94, "HSE06, relaxed": -0.44}, "of_which_the_images'_correction_in_r²SCAN_eV": 0.12, "the_hole_as_it_relaxed_in_HSE06_directly,_with_that_method's_lengths_and_spins": {"its_anions": [{"atom": "O", "its_metals_(and_how_many_O_each_has)": "Zn at 1.97 Å (4 O), Zn at 2.09 Å (4 O)", "spin": 0.91}], "atoms_with_at_least_0.1_of_the_hole's_spin": [{"atom": "O", "its_metals_(and_how_many_O_each_has)": "Zn at 1.97 Å (4 O), Zn at 2.09 Å (4 O)", "spin": 0.91, "is_the_defect's_own_atom": true}], "from_the_chosen_site_Å": 4.78, "from_the_other_charges'_forms_Å": {"0": 4.9, "−2": 0.6}, "film's_change": {"furthest_move": "O by 0.88 Å", "move_over_0.5_Å": "2 O, 1 Ga and 2 Zn", "bonds_broken": "1 Ga–O and 1 Zn–O", "bonds_made": "1 Ga–O"}, "formation_energy_eV": {"HSE06, relaxed": -0.44}}}, {"charge": "−2", "starting_structures": "39", "it_is": "an oxide ion", "its_anions": [{"atom": "O", "its_metals_(and_how_many_O_each_has)": "Ga at 1.90 Å (4 O), Zn at 1.94 Å (4 O), Zn at 2.11 Å (4 O)", "Bader_charge_e": -1.3}], "from_the_chosen_site_Å": 5.17, "film's_change": {"furthest_move": "O by 0.90 Å", "move_over_0.5_Å": "2 O, 2 Zn and 2 Ga", "bonds_broken": "2 Ga–O and 1 Zn–O", "bonds_made": "1 Ga–O"}, "atoms_within_3.5_Å_xyz": "O 0.00 0.00 0.00; Ga 0.90 1.24 1.12; Zn -1.33 0.24 -1.40; Zn -1.66 0.18 1.30; O -0.78 1.97 1.68; O 1.70 0.03 2.25; In 0.69 -1.74 2.14; O -2.93 0.79 0.01; O -1.25 -1.17 2.51; O -0.51 3.14 -1.02; O 2.09 2.64 0.63; O -2.41 -1.33 -2.05", "its_own_atoms'_wavenumbers_cm⁻¹": [570, 368, 297], "formation_energy_eV": {"r²SCAN": -1.54, "HSE06": -1.83, "DD-PBE0": -3.07, "HISS": -2.6, "HSE06, relaxed": -1.89}, "of_which_the_images'_correction_in_r²SCAN_eV": 0.54, "to_add_for_a_free_energy_eV": {"against": "0.2 bar of O₂"}}], "between_the_charges'_forms_in_r²SCAN_Å": {"0 and −1": 4.8, "0 and −2": 5.3, "−1 and −2": 0.7}, "levels_from_the_conduction_edge_eV": {"(0/−2)": {"r²SCAN": -1.09, "HSE06": -1.32, "DD-PBE0": -1.93, "HISS": -1.67, "HSE06, relaxed": -1.34}, "(0/−1)": {"r²SCAN": -1.07, "HSE06": -1.2, "DD-PBE0": -1.9, "HISS": -1.68, "HSE06, relaxed": -1.24}, "(−1/−2)": {"r²SCAN": -1.11, "HSE06": -1.44, "DD-PBE0": -1.96, "HISS": -1.66, "HSE06, relaxed": -1.45}}, "those_levels_over_the_valence_edge_eV": {"(0/−2)": {"r²SCAN": 0.49, "HSE06": 1.39, "DD-PBE0": 2.32, "HISS": 1.92, "HSE06, relaxed": 1.38}, "(0/−1)": {"r²SCAN": 0.52, "HSE06": 1.51, "DD-PBE0": 2.35, "HISS": 1.91, "HSE06, relaxed": 1.48}, "(−1/−2)": {"r²SCAN": 0.47, "HSE06": 1.27, "DD-PBE0": 2.29, "HISS": 1.93, "HSE06, relaxed": 1.27}}, "correlation_energy_U,_the_second_electron's_level_less_the_first's_eV": {"r²SCAN": -0.04, "HSE06": -0.25, "DD-PBE0": -0.06, "HISS": 0.02, "HSE06, relaxed": -0.21}, "stablest_of_these_charges_at_the_conduction_edge,_before_any_hop": {"r²SCAN": "−2", "HSE06": "−2", "DD-PBE0": "−2", "HISS": "−2", "HSE06, relaxed": "−2"}, "those_methods_agree_on_it": true, "notes": ["At charge −1, the film doesn't go back once the defect is undone, but in r²SCAN stays 0.41 eV over where it began.", "At charge −2, the film doesn't go back once the defect is undone, but in r²SCAN stays 0.34 eV over where it began."], "note_on_the_runs": "A run of rough relaxations has up to four, with the time of all and the steps of the longest.", "run_times": ["rough r²SCAN relaxations of a search, in our DFT code, 35 runs (168 to 169 atoms): 255 to 1,607 s each on 4 vCPUs (AMD EPYC, Intel Xeon).", "relaxations with a learned potential, and not DFT, 2 runs (169 atoms): 7 s each on one shared H100.", "r²SCAN relaxation and single point, in our DFT code, 6 runs (168 to 169 atoms): 257 to 1,474 s each on 8 vCPUs (Intel Xeon).", "single points in HSE06, DD-PBE0, HISS, with the search for lower states, in our DFT code, 4 runs (169 atoms): 46 to 204 s each on one H100.", "HSE06 relaxation and single point, in our DFT code, 5 runs (169 atoms): 24 to 102 s each on one H100.", "r²SCAN force constants by finite differences, in our DFT code, 3 runs (168 to 169 atoms): 276 to 1,078 s each on 8 vCPUs (AMD EPYC, Intel Xeon).", "the molecule O₂ in each method, in our DFT code (2 atoms): 75 s on one H200.", "rough r²SCAN relaxations of a search, in our DFT code (168 atoms): 14 s on one H200.", "r²SCAN relaxation and single point, in our DFT code (168 atoms): 16 s on one H200.", "single points in HSE06, DD-PBE0, HISS, with the search for lower states, in our DFT code (168 atoms): 40 s on one H200.", "HSE06 relaxation and single point, in our DFT code (168 atoms): 22 s on one H200.", "single points in r²SCAN, HSE06, DD-PBE0, HISS, with the search for lower states, in our DFT code (168 atoms): 138 s on one H200.", "single points in HSE06, with the search for lower states, in our DFT code (168 atoms): 42 s on one H200."]}